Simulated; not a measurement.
{"formula": "Na2CdGe2Se6", "space_group": "Cc", "property": "formation and cohesive energy", "units": {"formation energy": "eV per atom", "cohesive energy": "eV per atom"}, "notes": ["The measured volume is a single paper's, mostly at room temperature, and other papers' can differ from it by 1 or 2%.", "These energies are for 0 K, without zero-point motion, and without spin–orbit coupling unless their method names it.", "The starting structure is a measured one from the Crystallography Open Database, with 22 atoms in the primitive cell.", "A method without structure_from relaxed the crystal itself. Its time sums all of its runs on this crystal, with any search of magnetic orders. A method with structure_from starts from that ground state, whose runs its time leaves out, and so does one with relaxed_again_from, which then relaxes the crystal by its own method. Runs on elements and free atoms, which many crystals share, are mostly left out too. Machines differ, so like runs' times can differ severalfold. K-points are counted before symmetry."], "caution": "Some of these results are doubtful; see the notes after them.", "calculated": {"the local density approximation": [{"method": "LDA", "program": "our DFT code", "notes": ["Its PAW files were made for PBE, and in tests two programs' LDA formation energies typically differed by 0.01 eV per atom, and by 0.02 in oxides."], "values": {"formation energy": -0.556}, "volume_above_measured_percent": -4.9, "vCPU_hours": 0.54, "longest_run": "Our DFT code, LDA single point with band energies (22 atoms, 18 k-points, bands at 53 k-points): 63 s on 16 vCPUs (Intel Xeon)"}], "GGAs": [{"method": "AM05", "program": "VASP 6.6.1", "values": {"formation energy": -0.593}, "volume_above_measured_percent": 4.3}, {"method": "BLYP", "program": "our DFT code", "caution": "Some of these results are doubtful; see the notes after them.", "values": {"formation energy": -0.643}, "volume_above_measured_percent": 19.8, "vCPU_hours": 0.6, "longest_run": "Our DFT code, BLYP relaxation (22 atoms, 18 k-points, 15 steps): 49 s on 16 vCPUs (Intel Xeon)"}, {"method": "PBE", "program": "VASP 6.6.1", "values": {"formation energy": -0.609}, "volume_above_measured_percent": 7.3}, {"method": "PBE", "program": "our DFT code", "values": {"formation energy": -0.612}, "volume_above_measured_percent": 7.3, "vCPU_hours": 0.82, "longest_run": "Our DFT code, PBE single point with band energies (22 atoms, 18 k-points, bands at 62 k-points): 1.9 min on 16 vCPUs (Intel Xeon)"}, {"method": "PBEsol", "program": "our DFT code", "values": {"formation energy": -0.575}, "volume_above_measured_percent": 0.4, "vCPU_hours": 0.38, "longest_run": "Our DFT code, PBEsol single point (22 atoms, 18 k-points, spin-polarised): 41 s on 4 vCPUs (AMD EPYC)"}, {"method": "PBEsol", "program": "VASP 6.6.1", "values": {"formation energy": -0.571}, "volume_above_measured_percent": 0.4}, {"method": "revPBE", "program": "our DFT code", "caution": "Some of these results are doubtful; see the notes after them.", "values": {"formation energy": -0.602}, "volume_above_measured_percent": 22.5, "vCPU_hours": 0.75, "longest_run": "Our DFT code, revPBE relaxation (22 atoms, 18 k-points, 19 steps): 46 s on 16 vCPUs (AMD EPYC)"}, {"method": "RPBE", "program": "our DFT code", "caution": "Some of these results are doubtful; see the notes after them.", "values": {"formation energy": -0.6}, "volume_above_measured_percent": 23.6, "vCPU_hours": 0.81, "longest_run": "Our DFT code, RPBE relaxation (22 atoms, 18 k-points, 17 steps): 53 s on 16 vCPUs (AMD EPYC)"}], "GGAs with dispersion forces": [{"method": "BEEF-vdW", "program": "VASP 6.6.1", "values": {"formation energy": -0.618}, "volume_above_measured_percent": 8.1}, {"method": "optB86b-vdW", "program": "VASP 6.6.1", "values": {"formation energy": -0.583}, "volume_above_measured_percent": 1.3}, {"method": "optB88-vdW", "program": "VASP 6.6.1", "values": {"formation energy": -0.605}, "volume_above_measured_percent": 2.9}, {"method": "PBE+D3", "program": "our DFT code", "values": {"formation energy": -0.584}, "volume_above_measured_percent": -1.0, "vCPU_hours": 0.47, "longest_run": "Our DFT code, PBE+D3 single point (22 atoms, 18 k-points, spin-polarised): 43 s on 4 vCPUs (AMD EPYC)"}, {"method": "rev-vdW-DF2", "program": "VASP 6.6.1", "values": {"formation energy": -0.577}, "volume_above_measured_percent": 2.0}, {"method": "revPBE+D3", "program": "our DFT code", "values": {"formation energy": -0.579}, "volume_above_measured_percent": -3.2, "vCPU_hours": 0.82, "longest_run": "Our DFT code, revPBE+D3 relaxation (22 atoms, 18 k-points, 7 steps): 73 s on 16 vCPUs (AMD EPYC)"}, {"method": "rVV10", "program": "VASP 6.6.1", "values": {"formation energy": -0.569}, "volume_above_measured_percent": 4.1}, {"method": "vdW-DF-cx", "program": "VASP 6.6.1", "values": {"formation energy": -0.57}, "volume_above_measured_percent": 0.8}, {"method": "vdW-DF2", "program": "VASP 6.6.1", "values": {"formation energy": -0.612}, "volume_above_measured_percent": 12.1}, {"method": "vdW-DF3-opt2", "program": "VASP 6.6.1", "values": {"formation energy": -0.568}, "volume_above_measured_percent": 0.9}], "meta-GGAs": [{"method": "LAK", "program": "VASP 6.6.1", "values": {"formation energy": -0.72}, "volume_above_measured_percent": 5.9}, {"method": "MS2", "program": "VASP 6.6.1", "values": {"formation energy": -0.648}, "volume_above_measured_percent": 1.9}, {"method": "OFR2", "program": "VASP 6.6.1", "notes": ["In our tests this functional took one or more elements, which it isn't run on, to energies that seem too low by over 0.1 eV per atom. A compound could do the same."], "values": {"formation energy": -0.631}, "volume_above_measured_percent": -0.8}, {"method": "revTPSS", "program": "VASP 6.6.1", "notes": ["In our tests this functional took one or more elements, which it isn't run on, to energies that seem too low by over 0.1 eV per atom. A compound could do the same."], "values": {"formation energy": -0.638}, "volume_above_measured_percent": 3.7}, {"method": "r²SCAN", "program": "our DFT code", "values": {"formation energy": -0.726, "cohesive energy": 3.1}, "volume_above_measured_percent": 3.1, "vCPU_hours": 0.99, "longest_run": "Our DFT code, r²SCAN single point with band energies (22 atoms, 18 k-points, bands at 45 k-points): 1.8 min on 16 vCPUs (Intel Xeon)"}, {"method": "r²SCAN", "program": "VASP 6.6.1", "values": {"formation energy": -0.726, "cohesive energy": 3.1}, "volume_above_measured_percent": 2.8}, {"method": "r²SCAN", "program": "ABINIT 10.8.3", "values": {"formation energy": -0.72}, "volume_above_measured_percent": 3.2}, {"method": "r²SCAN+D3", "program": "our DFT code", "values": {"formation energy": -0.719}, "volume_above_measured_percent": -0.2, "vCPU_hours": 0.69, "longest_run": "Our DFT code, r²SCAN+D3 single point (22 atoms, 18 k-points, spin-polarised): 63 s on 16 vCPUs (AMD EPYC)"}, {"method": "r²SCAN+D4", "program": "our DFT code", "values": {"formation energy": -0.721}, "volume_above_measured_percent": 1.3, "vCPU_hours": 1.2, "longest_run": "Our DFT code, r²SCAN+D4 single point (22 atoms, 75 k-points): 86 s on 16 vCPUs (AMD EPYC)"}, {"method": "r²SCAN+rVV10", "program": "our DFT code", "values": {"formation energy": -0.706, "cohesive energy": 3.24}, "volume_above_measured_percent": 0.1, "vCPU_hours": 0.58, "longest_run": "Our DFT code, r²SCAN+rVV10 single point (22 atoms, 75 k-points): 38 s on 16 vCPUs (AMD EPYC)"}, {"method": "r²SCAN-L", "program": "VASP 6.6.1", "notes": ["In our tests this functional took one or more elements, which it isn't run on, to energies that seem too low by over 0.1 eV per atom. A compound could do the same."], "values": {"formation energy": -0.687}, "volume_above_measured_percent": 2.7}, {"method": "SCAN", "program": "VASP 6.6.1", "values": {"formation energy": -0.685}, "volume_above_measured_percent": 1.8}], "hybrid functionals": [{"method": "B3LYP", "program": "our DFT code", "caution": "Some of these results are doubtful; see the notes after them.", "values": {"formation energy": -0.729}, "volume_above_measured_percent": 14.0, "vCPU_hours": 3.0, "longest_run": "Our DFT code, B3LYP relaxation (22 atoms, 12 k-points, 13 steps): 5.2 min on 16 vCPUs (AMD EPYC)"}, {"method": "HSE06", "program": "our DFT code", "values": {"formation energy": -0.703}, "volume_above_measured_percent": 4.9, "vCPU_hours": 1.4, "longest_run": "Our DFT code, HSE06 relaxation (22 atoms, 12 k-points, 5 steps): 85 s on 16 vCPUs (AMD EPYC)"}, {"method": "HSE06", "program": "VASP 6.6.1", "values": {"formation energy": -0.704}, "volume_above_measured_percent": 5.2}, {"method": "HSE06+D3", "program": "our DFT code", "values": {"formation energy": -0.691}, "volume_above_measured_percent": -4.2, "vCPU_hours": 1.7, "longest_run": "Our DFT code, HSE06+D3 relaxation (22 atoms, 12 k-points, 7 steps): 91 s on 16 vCPUs (AMD EPYC)"}, {"method": "HSEsol", "program": "our DFT code", "values": {"formation energy": -0.692}, "volume_above_measured_percent": 0.3, "vCPU_hours": 7.8, "longest_run": "Our DFT code, HSEsol relaxation (22 atoms, 12 k-points, 5 steps): 23 min on 16 vCPUs (AMD EPYC)"}, {"method": "PBE0", "program": "our DFT code", "values": {"formation energy": -0.711}, "volume_above_measured_percent": 4.6, "vCPU_hours": 1.7, "longest_run": "Our DFT code, PBE0 relaxation (22 atoms, 12 k-points, 5 steps): 2.1 min on 16 vCPUs (AMD EPYC)"}, {"method": "r²SCAN0", "program": "our DFT code", "values": {"formation energy": -0.784}, "volume_above_measured_percent": 2.2, "vCPU_hours": 1.8, "longest_run": "Our DFT code, r²SCAN0 relaxation (22 atoms, 12 k-points, 8 steps): 2.5 min on 16 vCPUs (AMD EPYC)"}, {"method": "r²SCANh", "program": "our DFT code", "values": {"formation energy": -0.751}, "volume_above_measured_percent": 2.8, "vCPU_hours": 1.4, "longest_run": "Our DFT code, r²SCANh relaxation (22 atoms, 12 k-points, 5 steps): 93 s on 16 vCPUs (AMD EPYC)"}]}, "notes_on_the_results": {"notes_on_several_methods": [{"methods": ["BLYP", "revPBE", "RPBE", "B3LYP"], "note": "Its relaxation moved far from the starting structure, so its bonding may differ from the real crystal's."}]}}